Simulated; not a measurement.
{"formula": "Ru", "space_group": "P6_3/mmc", "property": "surface energy and work function", "of": {"face": "(0 0 0 1)", "terminations": ["Ru, with Ru at 2.16 Å beneath it as cut", "Ru, with Ru at 2.16 Å beneath it as cut"]}, "method": {"name": "r²SCAN on a slab", "program": "dft", "known_error": "In our r²SCAN tests, work functions were 0.2 eV too low on average and up to 0.7 (37 faces of 16 crystals), and five elements' mean surface energies within 21% of measurement; compounds' are untested."}, "notes": ["The surface stress is rough: in our test on one face of a metal, it went from 0.8 to 1.9 N/m with the mesh and the thickness.", "The cut breaks 47.9 Ru–Ru (2.66 Å) bonds per nm², for the two new faces together.", "The slab's two sides end in the same planes, but their atoms may lie differently, so its energy and stress are their means, and any pair of numbers has one for each.", "The slab is bare and stoichiometric. A learned potential (PET-OMat) chose its cut and starting positions, from which r²SCAN relaxed it, with its middle held. A reconstruction may have been missed, and no other thickness was tried.", "The remaining notes are on the crystal's structure and ground state.", "A crystal with this formula and space group has been made, but this one began from another, predicted structure, and needn't have the same arrangement of atoms."], "values": {"mean_surface_energy_J_per_m2": 2.54, "work_function_eV": [5.0, 5.0], "mean_tensile_surface_stress_averaged_over_directions_N_per_m": 3.0, "outer_atoms_move_out_from_slab_middle_A": [{"Ru": -0.1}, {"Ru": -0.06}]}, "measured": ["Measured on Ru (hcp, P63/mmc): work function 5.4 eV (single crystal, (0001) face)."], "structure": {"cell": {"a": 2.688, "c": 8.652}, "sites": [["Ru", "2a", 0, 0, 0], ["Ru", "2c", "1/3", "2/3", 0.25]], "relaxed_in": "r²SCAN", "starting_structure": "a calculated one from the Alexandria database", "slab": {"atoms": 8, "thickness_A": 17.3, "surface_cell": {"a": 2.69, "b": 2.69, "gamma": 120.0}}}, "ground_state": {"method": "r²SCAN", "program": "dft", "energy_above_hull_meV_per_atom": 89, "magnetic_order": "none"}, "notes_on_the_results": {"notes": ["The remaining notes are on the crystal's structure and ground state.", "Another structure of this formula, a measured one (COD 9017842) in space group P6_3/mmc too but with its atoms arranged differently, lies 88 meV per atom below the crystal."]}, "run_times": {"this_property": ["The learned potential PET-OMat, first guess at the structure, which DFT may not use (4 atoms): 6 s on 4 vCPUs (AMD EPYC).", "The learned potential PET-OMat, screening and relaxations of candidate slabs, 3 runs (at most 112 atoms): from 39 s (1 face) to 82 s (14 faces) on 16 vCPUs (AMD EPYC), summing to 2.7 min.", "r²SCAN relaxation in a fixed cell (8 atoms, 196 k-points, cell with vacuum, 6 steps): 22 s on 4 vCPUs (AMD EPYC).", "r²SCAN relaxation in a fixed cell, 3 runs (cell with vacuum, 6 steps): from 37 s (28 atoms, 70 k-points) to 1.9 min (56 atoms, 42 k-points) on 16 vCPUs (AMD EPYC), summing to 4.3 min.", "r²SCAN single point, 5 runs: from 7 s (4 atoms, 3,528 k-points) to 2.0 min (8 atoms, 2,436 k-points) on 4 vCPUs (AMD EPYC), summing to 3.6 min.", "r²SCAN single point, 3 runs (cell with vacuum): from 53 s (28 atoms, 147 k-points) to 2.1 min (28 atoms, 126 k-points) on 16 vCPUs (AMD EPYC), summing to 4.8 min.", "Together these used 3.4 vCPU-hours.", "These runs were for 4 cuts of its faces together."]}}